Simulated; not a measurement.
{"formula": "Ag2CuZnF6", "space_group": "P2_1/c", "property": "refractive index and optical absorption", "method": {"name": "r²SCAN by independent particles, moved to HSE06's gap, without excitons, local fields, phonons or spin–orbit coupling", "program": "dft", "known_error": "We have no test on magnets, and in our tests on 54 other crystals with direct gaps over 1.2 eV, it missed the refractive index measured below the gap by 3% on average."}, "notes": ["The onsets share the error of HSE06's gap. In our tests on 44 magnetic insulators of 3d metals, HSE06 missed the measured gap, mostly an edge of absorption, by 0.7 eV on average, and was usually too wide.", "The remaining notes are on the crystal's structure and ground state.", "r²SCAN can choose the wrong magnetic order, or give one to a crystal that really has none."], "caution": "Some of these results are doubtful; see the notes after them.", "structure": {"cell": {"a": 5.436, "b": 5.457, "c": 9.955, "beta": 122.6}, "sites": [["Ag", "4e", 0.241, 0.0339, 0.7496], ["Cu", "2a", 0, 0, 0], ["Zn", "2d", 0.5, 0, 0.5], ["F", "4e", 0.1559, 0.2097, 0.4646], ["F", "4e", 0.253, 0.6934, 0.4631], ["F", "4e", 0.3381, 0.0153, 0.2692]], "relaxed_in": "r²SCAN", "starting_structure": "a calculated one from the Alexandria database"}, "values": {"refractive_index_at_long_wavelengths": 1.66, "electronic_permittivity": 2.75, "refractive_index_at_589_nm": 1.68, "refractive_index_at_589_nm_by_polarisation": {"at 48° from c": 1.65, "at 26° from b": 1.69, "at 30° from a": 1.7}, "birefringence_at_long_wavelengths": 0.043, "birefringence_at_589_nm": 0.051, "abbe_number": 36, "onset_of_direct_absorption_at_1_per_μm_eV": 3.69, "onset_above_band_gap_eV": 0.0, "onset_of_direct_absorption_at_10_per_μm_eV": 5.76, "direct_absorption_at_589_nm_per_μm": 0, "efficiency_of_an_ideal_solar_cell_0.5_μm_thick_by_direct_absorption_percent": 0.5}, "ground_state": {"method": "r²SCAN", "program": "dft", "energy_above_hull_meV_per_atom": 8, "magnetic_order": "antiferromagnetic"}, "notes_on_the_results": {"notes": ["Every transition is moved up by 2.26 eV, which makes the least direct gap 3.69 eV, as in HSE06. That is also its band gap.", "The transition across r²SCAN's least direct gap is forbidden or nearly so: its Kane energy 2|p|²/m is under 0.01 eV. No transition at that point up to 3.0 eV higher has a mean Kane energy of 1 eV.", "The polarisations' onsets lie close together: their spread, from where one reaches 1 per μm to where all do, is 0.01 eV.", "Up to 11 eV, the mean ε₂, smoothed, has peaks of 0.45 at 4.6 eV, 1.0 at 6.1 eV, 1.2 at 7.6 eV and 1.5 at 9.1 eV.", "The shift exceeds the gap that it corrects, so the strength of the absorption near the edge is uncertain. Where that absorption is strong, the index is uncertain too, even at long wavelengths. In a magnet one shift for all transitions is crude, and those within an ion's own shell, which colour many such crystals, are missing.", "The remaining notes are on the crystal's structure and ground state.", "Without a U, the gap in r²SCAN of a compound with moments on an open d shell can be several times too narrow."]}, "run_times": {"this_property": ["HSE06 single point with band energies (40 atoms, 18 k-points, bands at 6 k-points, spin-polarised): 2.0 min on 32 vCPUs (AMD EPYC).", "r²SCAN single point with independent-particle optics, 2 runs (40 atoms, 96 k-points, spin-polarised): 2.9 min (1 k-point for the optics, 50 empty bands) and 2.2 h (111 empty bands) on 16 vCPUs (AMD EPYC).", "Together these used 36 vCPU-hours."]}}